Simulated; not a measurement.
{"formula": "Ba6AuP2", "space_group": "C2/m", "property": "electric field gradients and quadrupole couplings", "method": {"name": "r²SCAN+rVV10", "program": "dft", "known_error": "These runs use the DFT code's usual PAW data, as the ground state did."}, "notes": ["The gradients are for atoms at rest. Vzz is the tensor's principal value of largest size. A coupling is the size of eQVzz/h, for the isotope's tabulated quadrupole moment Q (Stone, IAEA, INDC(NDS)-0833, 2021). A site's number counts its element's sites in the structure's order.", "Spin–orbit coupling is left out, which can move the gradients at and beside Au. In our tests it moved some heavy elements' by next to nothing, and Bi's in Bi₂Se₃ by over half.", "The gradients are those of the magnetic state, whose order, uneven filling of the orbitals or slight distortion can give a site a gradient or an asymmetry that the structure's symmetry forbids. Where it makes a site's atoms differ, the largest is given. An NQR line leaves out the hyperfine field of that order, which would split it.", "The remaining notes are on the crystal's structure and ground state.", "r²SCAN+rVV10 can give a metal moments that are too large, or that the real one lacks, and can choose the wrong order."], "caution": "Some of these results are doubtful; see the notes after them.", "structure": {"cell": {"a": 20.523, "b": 4.665, "c": 9.277, "beta": 102.93}, "sites": [["Ba", "4i", 0.1624, 0, 0.1035], ["Ba", "4i", 0.1745, 0, 0.5766], ["Ba", "4i", 0.4915, 0, 0.7466], ["Au", "2a", 0, 0, 0], ["P", "4i", 0.3347, 0, 0.6603]], "relaxed_in": "r²SCAN+rVV10", "starting_structure": "a calculated one from the Alexandria database"}, "values": {"sites": {"Ba1": {"Vzz_1e21_V_per_m2": 8.8, "asymmetry": 0.16, "isotope": "137Ba", "quadrupole_coupling_size_MHz": 50.2, "highest_NQR_line_MHz": 25.2}, "Ba2": {"Vzz_1e21_V_per_m2": 2.36, "asymmetry": 0.04, "isotope": "137Ba", "quadrupole_coupling_size_MHz": 13.5, "highest_NQR_line_MHz": 6.73}, "Ba3": {"Vzz_1e21_V_per_m2": -8.39, "asymmetry": 0.25, "isotope": "137Ba", "quadrupole_coupling_size_MHz": 47.9, "highest_NQR_line_MHz": 24.2}, "Au": {"Vzz_1e21_V_per_m2": 18.5, "asymmetry": 0.28, "Vzz_axis": "at 28° to its shortest bond (to Ba)", "isotope": "197Au", "quadrupole_coupling_size_MHz": 245, "highest_NQR_line_MHz": 124}, "P": {"Vzz_1e21_V_per_m2": 0.9, "asymmetry": 0.06}}}, "ground_state": {"method": "r²SCAN+rVV10", "program": "dft", "energy_above_hull_meV_per_atom": 47, "magnetic_order": "antiferromagnetic"}, "notes_on_the_results": {"notes": ["The gradient at Au is less sure than the known error says. Those of linear gold(I) were 11 to 38% too small, and those of square-planar gold(III) up to 1.9 mm/s off, most of all where the measured one is near zero.", "At Ba1, Ba2, Ba3 and P, a coarser mesh of k-points may change the gradient by up to a quarter, or by 0.04 × 10²¹ V/m² where it is small."]}, "run_times": {"this_property": ["r²SCAN+rVV10 single point with electric field gradients (18 atoms, 240 k-points, spin-polarised): 4.7 min on 16 vCPUs (Intel Xeon).", "r²SCAN+rVV10 single point with electric field gradients on a coarser k-mesh as a check (18 atoms, 120 k-points, spin-polarised): 2.7 min on 16 vCPUs (Intel Xeon).", "Together these used 2.0 vCPU-hours."]}}